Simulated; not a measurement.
{"formula": "Mg3Zn2", "space_group": "P4_2/mnm", "property": "electric field gradients and quadrupole couplings", "method": {"name": "r²SCAN", "program": "dft", "known_error": "In our tests on 74 crystals, 83 quadrupole couplings of various elements lay typically 10% from the measured ones, and within 25% four times in five, though small ones can be far off."}, "notes": ["The gradients are for atoms at rest. Vzz is the tensor's principal value of largest size. A coupling is the size of eQVzz/h, for the isotope's tabulated quadrupole moment Q (Stone, IAEA, INDC(NDS)-0833, 2021). A site's number counts its element's sites in the structure's order."], "caution": "Some of these results are doubtful; see the notes after them.", "values": {"sites": {"Mg1": {"Vzz_1e21_V_per_m2": 0.79, "asymmetry": 0.0, "isotope": "25Mg", "quadrupole_coupling_size_MHz": 3.78, "highest_NQR_line_MHz": 1.13}, "Mg2": {"Vzz_1e21_V_per_m2": 0.74, "asymmetry": 0.2, "isotope": "25Mg", "quadrupole_coupling_size_MHz": 3.55, "highest_NQR_line_MHz": 1.06}, "Mg3": {"Vzz_1e21_V_per_m2": 0.57, "asymmetry": 0.37, "isotope": "25Mg", "quadrupole_coupling_size_MHz": 2.76, "highest_NQR_line_MHz": 0.806}, "Zn": {"Vzz_1e21_V_per_m2": 1.87, "asymmetry": 0.58, "Vzz_axis": "at right angles to c", "isotope": "67Zn", "quadrupole_coupling_size_MHz": 5.53, "highest_NQR_line_MHz": 1.57}}}, "structure": {"cell": {"a": 7.459, "c": 6.713}, "sites": [["Mg", "4d", 0, 0.5, 0.25], ["Mg", "4f", 0.1457, 0.1457, 0], ["Mg", "4g", 0.2893, 0.7107, 0], ["Zn", "8j", 0.3791, 0.3791, 0.1908]], "relaxed_in": "r²SCAN", "starting_structure": "a guess, made by putting other elements into another crystal's structure, and relaxing or resizing it with learned potentials"}, "ground_state": {"method": "r²SCAN", "program": "dft", "energy_above_hull_meV_per_atom": 3, "magnetic_order": "none"}, "notes_on_the_results": {"notes": ["At Mg1, Mg2 and Mg3, a coarser mesh of k-points may change the gradient by up to a quarter, or by 0.04 × 10²¹ V/m² where it is small.", "The remaining notes are on the crystal's structure and ground state.", "Learned potentials relaxed some other structures of this formula and put them higher, and DFT didn't calculate them, so one may still be lower."]}, "run_times": {"this_property": ["r²SCAN single point with electric field gradients, 2 runs (20 atoms): 9 s (250 k-points) and 14 s (490 k-points) on 16 vCPUs (AMD EPYC)."]}}